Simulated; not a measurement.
{"formula": "CaLa2Se3", "space_group": "P-3m1", "property": "band gap", "method": {"name": "HSE06, without phonons or spin–orbit coupling", "program": "dft", "known_error": "In our tests HSE06 closed several narrow gaps, of up to 0.3 eV, and an optical one of 0.75 eV. A zero can also be false where the real crystal has a lower symmetry."}, "notes": ["The calculation keeps the crystal's symmetry, so it could miss a gap that needs orbitals or charges to order, or atoms to pair."], "values": {"band_gap_eV": 0.0}, "structure": {"cell": {"a": 4.256, "c": 10.479}, "sites": [["Ca", "1a", 0, 0, 0], ["La", "2d", "1/3", "2/3", 0.3378], ["Se", "1b", 0, 0, 0.5], ["Se", "2d", "1/3", "2/3", 0.8422]], "relaxed_in": "r²SCAN+rVV10", "starting_structure": "a calculated one from the Open Quantum Materials Database"}, "ground_state": {"method": "r²SCAN+rVV10", "program": "dft", "energy_above_hull_meV_per_atom": 22, "band_gap_eV": 0.0, "magnetic_order": "none"}, "run_times": {"this_property": ["HSE06 single point with band energies (6 atoms, 144 k-points, bands at 9 k-points): 30 s on 16 vCPUs (AMD EPYC)."]}}